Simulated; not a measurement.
{"molecule": "BMe(NH3)", "what": "The cross section and rate for the ionisation of ammine(methyl)boron by electrons, with its polarisability, in the gas", "formula": "CH6BN", "ligands": {"Me": "methyl", "NH3": "ammine"}, "about": "Each species is calculated as one molecule in vacuum, in its lowest form found. Molecules are chosen to fill series, and some have never been made.", "series": ["The ions of MMe(NH3), in the gas", "The ions of B(NH3)X, in the gas", "The ions of BMeL (L neutral), in the gas", "The ions of BMeₙ(NH3), in the gas"], "method": {"structure": "The lowest form found of the neutral, a singlet, from starts that the learned potential OrbMol-v2 proposed. It was relaxed in ωB97X-D3(BJ), in PySCF.", "cross_section": "The binary-encounter-Bethe (BEB) model of Kim and Rudd (Phys. Rev. A 50, 3954), a formula with no fitted constant, on the binding and kinetic energies of Hartree–Fock orbitals from PySCF 2.15.1. Those are in def2-TZVP. The level with the largest share (100%) of the orbital that ωB97X-D3(BJ)'s ion lacks is moved to ωB97M-V's vertical ionisation energy, as is any that lies above that, and the others keep Hartree–Fock's energies, which are often too deep. The rates depend strongly on those levels, so they're rougher than the peak. It's the total over all the ions that a collision gives, but leaves out excitation followed by autoionisation. Orbitals of like energies are listed together.", "on_G₀W₀'s_levels": "The same sum, on ωB97X-D3(BJ)'s orbitals in that basis, with their binding energies from PySCF's G₀W₀ (density-fitted, by analytic continuation), and with no level moved. Each estimates a band of the photoelectron spectrum, without spin–orbit coupling, though beyond about 20 eV a real band often breaks up into satellites. Levels that DFT puts deeper than 40 eV only keep DFT's energies, and are marked so. A level's make-up is Löwdin's, in the free atoms' orbitals.", "dipole_and_polarisability": "ωB97M-V without its VV10 term, in PySCF, with all electrons in x2c-TZVPPall and diffuse functions. The polarisability is the electronic part alone, from the dipole in small static fields."}, "checks_against_measurements": ["On 13 measured peak cross sections of main-group molecules (etchants, CO2 and halides of Si, Ga, Ge and Sn), BEB on Hartree–Fock's levels is off by a mean of 1.54 Å² (20.6%), and it misses the limits that were set beforehand (20% in values, 50% in their differences, and 85% of those with the right sign). Its mean signed error is -9.8%, and its largest is 3.71 Å². Its differences between related molecules are 38% off, and 10 of the 11 that are clearly not zero have the right sign. On those 13, BEB on G₀W₀'s levels is off by 22.7%, and misses the limits too. On 7 more (alcohols, oxides of nitrogen and C2H2), which are too few to judge, the two are off by 12.5% and 20.6%, or 16.1% and 19.5% with a rough value for SiMe4.", "The rates, and the cross sections away from the peak, aren't checked.", "On 240 measured photoelectron bands up to 20 eV, of 50 small closed-shell molecules with no metal (matched in order), G₀W₀ is off by a mean of 0.24 eV (1.6%) and at most 1.0 eV, which passes the limit of 3% that was set beforehand. On 58 measured first bands of closed shells, many with heavy atoms, G₀W₀ is off by a mean of 0.15 eV (1.3%) and at most 0.5 eV, which passes the limit of 3% that was set beforehand. Radicals' aren't checked.", "On 16 measured polarisabilities (of hydrides, halides, three metallocenes and OsO4), ωB97M-V is off by a mean of 0.31 Å³ (3.6%), which passes the limit of 6% that was set beforehand, as do its trends. It had no case like this one, so this counts as unchecked."], "vertical_ionisation_energy_eV": {"ωB97M-V": 6.34, "PBE0-D3(BJ)": 6.11, "r²SCAN-D4": 6.0, "B2GP-PLYP-D3(BJ)": 6.16, "CCSD(T)": 6.36}, "Hartree–Fock_orbitals_[binding_eV,kinetic_eV,electrons]": [[6.4, 22.8, 2, "moved to the ionisation energy"], [12.9, 36.6, 2], [14.6, 25.5, 4], [18.1, 36.6, 2], [19.8, 36.3, 4], [25.4, 33.3, 2], [34.1, 49.4, 2], [206.4, 297.0, 2], [304.3, 435.8, 2], [425.8, 601.8, 2]], "BEB_cross_section_Å²": {"8 eV": 0.815, "10 eV": 1.7, "12 eV": 2.4, "15 eV": 3.33, "20 eV": 5.0, "30 eV": 7.44, "50 eV": 9.16, "70 eV": 9.31, "100 eV": 8.79, "200 eV": 6.71, "500 eV": 3.84, "1000 eV": 2.3}, "its_peak": {"eV": 63, "Å²": 9.34}, "BEB_rate_coefficient_for_Maxwellian_electrons_m³_per_s": {"kT = 2 eV": {"value": 1.8e-15, "with_the_methods'_highest_and_lowest_ionisation_energies": [1.8e-15, 2.4e-15]}, "kT = 3 eV": {"value": 7.2e-15, "with_the_methods'_highest_and_lowest_ionisation_energies": [7.2e-15, 8.8e-15]}, "kT = 5 eV": {"value": 2.6e-14, "with_the_methods'_highest_and_lowest_ionisation_energies": [2.6e-14, 3e-14]}, "kT = 10 eV": {"value": 8.8e-14, "with_the_methods'_highest_and_lowest_ionisation_energies": [8.8e-14, 9.6e-14]}}, "on_G₀W₀'s_levels": {"G₀W₀_levels_[binding_eV,kinetic_eV,electrons,make-up]": [[6.3, 24.2, 2, "48% B 2p, 34% B 2s"], [12.1, 37.5, 2, "48% C 2p"], [13.9, 26.1, 4, "56% C 2p, 36% H 1s"], [16.7, 37.2, 2, "55% N 2p"], [18.8, 37.0, 4, "66% N 2p, 30% H 1s"], [22.4, 33.9, 2, "48% C 2s, 33% H 1s"], [30.1, 50.2, 2, "60% N 2s, 31% H 1s"], [186.1, 296.5, 2, "100% B 1s", "DFT's"], [278.4, 435.4, 2, "99% C 1s", "DFT's"], [394.4, 601.3, 2, "100% N 1s", "DFT's"]], "BEB_cross_section_Å²": {"8 eV": 0.821, "10 eV": 1.69, "12 eV": 2.37, "15 eV": 3.47, "20 eV": 5.33, "30 eV": 7.97, "50 eV": 9.81, "70 eV": 9.95, "100 eV": 9.37, "200 eV": 7.14, "500 eV": 4.08, "1000 eV": 2.44}, "its_peak": {"eV": 62, "Å²": 9.99}, "BEB_rate_coefficient_for_Maxwellian_electrons_m³_per_s": {"kT = 2 eV": 1.8e-15, "kT = 3 eV": 7.4e-15, "kT = 5 eV": 2.7e-14, "kT = 10 eV": 9.4e-14}, "agreement": "Its first level, at 6.30 eV, is 1% below ωB97M-V's vertical ionisation energy. Its peak is 7% above that on Hartree–Fock's levels, and its rate at kT = 3 eV is 2% above theirs."}, "in_ωB97M-V": {"dipole_moment_D": 5.38, "mean_polarisability_Å³": 10.2}, "atoms_in_ωB97X-D3(BJ)_Å": "B 0.000 0.000 0.000; C 0.979 0.856 -0.902; H 1.423 1.677 -0.312; H 1.819 0.222 -1.237; H 0.509 1.288 -1.785; N 1.027 -0.477 1.259; H 2.016 -0.196 1.244; H 0.584 -0.133 2.109; H 0.956 -1.491 1.303", "run_times": ["ωB97X-D3(BJ) relaxations of a neutral species, with its vibrations, and its single points in four functionals and with spin–orbit coupling, and its ions at that structure, its Hartree–Fock orbitals and its dipole in small fields, in PySCF (9 atoms): 212 s on 4 vCPUs (AMD EPYC).", "ωB97X-D3(BJ) single points of a neutral and its cation, with the neutral's Hartree–Fock orbitals and G0W0 levels, in PySCF (9 atoms): 17 s on 4 vCPUs (Intel Xeon)."]}